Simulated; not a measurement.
{"formula": "Tl2SeO3", "space_group": "C2/m", "property": "orbital make-up of the electronic states", "method": {"name": "r²SCAN+rVV10, with Löwdin's projections of the states", "program": "our DFT code", "known_error": "In our tests on 61 crystals, our DFT code and VASP agreed within 0.05 eV on a centre and 1 point on a share nine times in ten, but another choice of orbitals often changes a share by 10 to 60% of itself, and typically moves a centre by 0.1 eV, or by 0.3 for an early metal's d and 0.7 for a metal's p."}, "notes": ["Our DFT code projects the states on free atoms' orbitals, made orthogonal by Löwdin's method, and our own script averages over energy, so counts and shares are approximate.", "A shell's centre is the mean energy of the middle 80% of its filled states, over all its element's atoms, and its marks are the means around their 10% and 90% points. Its count includes its share of the bonds, so a formally empty shell has one too.", "What a shell has below the lowest energy that is counted, as in the 2s bands of N, O and F, is left out, so its count can be short.", "Energies are from the valence-band top, and states are counted down to −12 eV, or −17 for Tl 6s. A shell may have gaps between its marks, so its centre is a mean and needn't be a level. Weight in a distant band can pull a mark far out, and the centre too.", "The shares of the highest filled and the lowest empty state are means over any states that are degenerate with them. Those within 0.3 eV can differ, since a flatter band nearby can outweigh that state.", "The rest of the states lies in shells that aren't named, such as most elements' outer s, or in no orbital, as between the atoms.", "These states are calculated without spin–orbit coupling, which would split Se 4p and Tl 6p.", "The remaining notes are on the crystal's structure and ground state.", "The gap in r²SCAN+rVV10 is typically 20 to 30% too narrow, by our tests.", "With spin–orbit coupling a gap in r²SCAN+rVV10 is usually too narrow, so it needn't be nearer the real one than the gap without."], "structure": {"cell": {"a": 12.02, "b": 5.84, "c": 7.246, "beta": 107.17}, "sites": [["Tl", "4i", 0.0236, 0, 0.2321], ["Tl", "4i", 0.3561, 0, 0.1821], ["Se", "4i", 0.294, 0, 0.6746], ["O", "4i", 0.1484, 0, 0.5704], ["O", "8j", 0.1855, 0.2749, 0.1675]], "relaxed_in": "r²SCAN+rVV10", "starting_structure": "a calculated one from the Alexandria database"}, "values": {"filled_shells": {"Tl 6s": {"electrons_per_atom": 1.7, "centre_eV": -3.43, "lower_mark_eV": -6.2, "upper_mark_eV": -0.6}, "Tl 6p": {"electrons_per_atom": 0.8, "centre_eV": -3.23, "lower_mark_eV": -6.8, "upper_mark_eV": -0.9}, "Se 4p": {"electrons_per_atom": 2.2, "centre_eV": -5.25, "lower_mark_eV": -7.0, "upper_mark_eV": -1.8}, "O 2p": {"electrons_per_atom": 4.8, "centre_eV": -3.12, "lower_mark_eV": -6.6, "upper_mark_eV": -1.0}}, "shares_within_0.3_eV_of_the_valence_band_top_percent": {"O 2p": 50, "Tl 6s": 39, "Tl 6p": 5, "Se 4p": 2, "the rest": 5}, "shares_within_0.3_eV_of_the_conduction_band_bottom_percent": {"Tl 6p": 72, "O 2p": 7, "Se 4p": 7, "Tl 6s": 2, "the rest": 13}, "shares_of_the_highest_filled_state_percent": {"Tl 6s": 51, "O 2p": 42, "Tl 6p": 4, "Se 4p": 1, "the rest": 2}, "shares_of_the_lowest_empty_state_percent": {"Tl 6p": 73, "Se 4p": 6, "O 2p": 5, "Tl 6s": 1, "the rest": 15}}, "ground_state": {"method": "r²SCAN+rVV10", "program": "our DFT code", "energy_above_hull_meV_per_atom": 14, "magnetic_order": "none"}, "notes_on_the_results": {"notes": ["The remaining notes are on the crystal's structure and ground state.", "The crystal's relaxation began in space group P-1 with 12 atoms in the primitive cell, and ended within 0.03 Å of the higher symmetry of space group C2/m.", "The crystal lies 14 meV per atom above another structure of this formula, one from OQMD in space group P2_1/c."]}, "run_times": {"this_property": ["Our DFT code, r²SCAN+rVV10 single point with density of states (12 atoms, 100 k-points, 880-point k-mesh for the density of states): 65 s on 16 vCPUs (Intel Xeon)."]}}